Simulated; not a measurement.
{"what": "The least recoil energy that knocks O off a surface, as in sputtering and in the ion step of plasma atomic layer etching", "surface": "Si₀.₅Ge₀.₅(100)-(2×1), with one H on each dimer atom, then modified (added O: 4 in the cell, or 3.3 per nm²)", "kick": "It's given to the O atom, along the outward normal.", "series": "Other records change the material, its ending, the modifier, its coverage, the kicked atoms or the angle.", "method": "Born–Oppenheimer molecular dynamics in plane-wave PAW DFT, with r²SCAN in VASP, a cutoff of 400 eV and no dipole correction. It has a shifted 2×2 mesh, Gaussian smearing of 0.08 eV, whose free energy it follows, and the PAW files Ge, H, O and Si.", "search": "The kicked atoms are given one common velocity, and the rest start still, at 0 K. Velocity Verlet moves them on VASP's forces, with no thermostat and a time step that keeps each move under about 0.1 Å. As bonds stretch, the electrons are solved again from spin-polarised starts, and a lower state is taken. A trial near the threshold then goes back to about where that state became the lower. The energy that it still gains is added to the outward motion of the kicked atoms and their ligands. A trial ends once the leading atom has turned back, or has come clear, with whatever it carries, by 2.5 Å more than the covalent radii's sum and at least 4 Å, or by 0.8 Å less once it's over the whole slab and pulled by under 0.2 eV/Å. One that does neither in 1.6 ps or 700 steps, or that nears the slab's next image, counts as not leaving. One that is clear counts as leaving if it has energy to spare. That is its kinetic energy along the normal, less the binding that remains and the numerical drift of the total energy, of which a hot molecule, or one with atoms that weren't kicked, is charged only its rise's share. The binding comes from the slab and the fragment calculated apart, each neutral and as it stands. Kicks are tried until one that takes it off and one that doesn't lie within 6%. That assumes that a stronger kick never does less, which can fail where the atom runs into others or can take them with it. Where that seemed likely, a weaker kick was tried too.", "limits": "This is one site and one direction, and counts only the first flight. What leaves is taken to be neutral, and the electrons stay in their lowest state that was found. Their total spin is free to change, which a real flight may be too quick for, and would then cost more. There are no vibrations, which would spread the threshold, and no spin–orbit coupling, which would lower it for a heavy open-shell atom. It isn't the ion energy at which sputtering begins, since an ion passes on only part of its energy, and that has to be turned outwards.", "check_against_measurements": "Three thresholds in r²SCAN were checked against electron-beam damage. A threshold's largest part is the energy to free an atom, which was checked by 24 elements' cohesive energies, without zero-point or spin–orbit terms. In r²SCAN those are a mean of 0.36 eV (6%) off, and the differences between elements 0.51 eV (25%), of which 94% have the right sign. The three thresholds meet the marks that were set beforehand, and those differences miss theirs, of 20%. Neither check has a surface of this sort, so it's unchecked.", "slab": "Ge₂₈H₂₄O₄Si₂₈, over 122 Å². The slab was cut from the bulk crystal, with 7 atomic layers and an H-capped back. The lowest 2 layers and their H are held. Of the surface before its modification: The alloy is one random arrangement, with each layer half Ge and every dimer Si–Ge, whereas Ge gathers at a real face. The modified layer is the lowest, in r²SCAN+rVV10 in our DFT code, of those that learned potentials proposed after 4,592 trial structures. A plasma leaves a layer that is less ordered, and often thicker. Its lattice is r²SCAN+rVV10's, from our DFT code. Its free atoms were relaxed in r²SCAN in VASP, to a largest force of 0.03 eV/Å.", "threshold_in_r²SCAN": {"eV": 12.0, "between_eV": [11.71, 12.35], "found": "as the middle of those two kicks, to within 2.7%", "the_O_leaves_just_above_it_as": "O", "ratio_to_the_frozen_removal_energy": 1.4}, "the_kicked_atoms": {"about": "In r²SCAN, before the kick. Bonds are judged by distance, up to 1.25 times the covalent radii's sum, but none is counted between a compound's cations, and only one for an H on a non-metal. Bader's charges scatter by about 0.1 e between like atoms, and divide a bond between the host's own atoms unreliably.", "kicked_mass_Da": 16.0, "depth_of_the_O_under_the_highest_atom_Å": 1.36, "bonds_to_the_rest_Å": {"O–Si": [1.64, 1.64]}, "Bader_charges_e": {"the_kicked_O": -1.62, "mean_of_the_atoms_that_hold_it": {"Si": 2.48}}, "the_slab's_gap_on_these_k_points_eV": 1.84}, "frozen_removal_energy": {"about": "The energy to take the kicked atoms far away with every atom frozen, theirs and the slab's, as single points on the r²SCAN structure. The slab and the free atoms are each neutral, and each the lowest that a few starting spins led to. The other methods start from r²SCAN's electronic states, and only rVV10 has long-range dispersion. Nothing relaxes, so it's more than a desorption energy.", "eV": {"r²SCAN": 8.61, "r²SCAN+rVV10": 8.66, "PBEsol": 8.87, "RPBE": 7.97, "HSE06": 8.4}, "the_methods": "agree that it costs energy", "spread_eV": 0.91, "spread_%_of_r²SCAN's": 10.5, "moments_in_r²SCAN_μB": {"free O": 2, "the slab that is left": 0.0}}, "trials_in_r²SCAN": [{"kick_eV": 11.71, "outcome": "the O turned back", "after_fs": 68, "steps_calculated": 91, "highest_rise_Å": 2.88, "gained_by_changes_of_spin_state_eV": 0.09, "drift_of_the_total_energy_%_of_the_kick": 0.6}, {"kick_eV": 12.35, "outcome": "O leaves", "after_fs": 97, "steps_calculated": 88, "highest_rise_Å": 4.42, "kinetic_energy_along_the_normal_eV": 0.47, "binding_that_remains_eV": 0.09, "spare_eV": 0.28, "drift_of_the_total_energy_%_of_the_kick": 0.8}], "the_slowest_flight_that_left": {"about": "In r²SCAN, after the kick of 12.35 eV. The rise, the kinetic energy and the pull are along the normal, for the centre of mass of the kicked atoms with any ligands that hung on them, less any that have broken away. Their moment is that within the PAW spheres, which hold only part of it.", "columns": ["fs", "rise_Å", "kinetic_energy_eV", "the_cell's_potential_energy_eV", "pull_back_eV_per_Å", "moment_μB"], "rows": [[4.53, 0.54, 10.54, 1.79, 5.26, 0.0], [9.65, 1.07, 7.45, 4.53, 5.96, 0.0], [14.75, 1.51, 5.12, 6.3, 4.34, 0.5], [22.11, 2.03, 3.31, 7.77, 2.48, 0.99], [30.63, 2.51, 2.1, 8.39, 2.5, 1.04], [42.92, 3.02, 1.01, 9.18, 1.43, 1.21], [58.73, 3.5, 0.58, 9.85, 0.55, 1.31], [80.17, 4.03, 0.47, 9.06, -0.06, 1.42]], "hardest_pull_eV_per_Å": 5.99, "at_a_rise_of_Å": 0.89, "as_O_comes_clear": {"angle_from_the_normal_deg": 55, "kinetic_energy_of_its_sideways_motion_eV": 0.96, "kinetic_energy_of_the_slab_eV": 1.64, "largest_move_of_an_atom_of_the_slab_Å": 1.0}}, "least_energy_of_a_particle_that_could_give_the_kick": {"about": "By the kinematics of one elastic head-on collision, from the r²SCAN threshold. They hold only for one direct hit from behind the atom, as by an electron that has crossed a thin foil, and aren't thresholds for a plasma's ions.", "an_ion_eV": {"He": 18.8, "Ne": 12.2, "Ar": 14.7, "Kr": 22.3, "Xe": 31.1}, "an_electron_keV": 81.3}, "tests_of_the_method": {"The frozen removal energy in r²SCAN on a Γ-centred 3×3 mesh": {"eV": 8.61, "difference_eV": 0.0, "difference_%": 0.0}}, "structure": {"about": "In Å, with atoms counted from 0.", "cell": [[11.067, 0.0, 0.0], [0.0, 11.067, 0.0], [0.0, 0.0, 25.4]], "symbols": ["Si", "Si", "Ge", "Si", "Ge", "Si", "Ge", "Ge", "Ge", "Si", "Ge", "Si", "Si", "Si", "Ge", "Ge", "H", "H", "H", "H", "H", "H", "H", "H", "H", "H", "H", "H", "H", "H", "H", "H", "Si", "Ge", "Ge", "Si", "Ge", "Si", "Si", "Ge", "Si", "Ge", "Si", "Ge", "Si", "Ge", "Ge", "Si", "Ge", "Si", "Si", "Ge", "Si", "Ge", "Ge", "Si", "Ge", "Si", "Si", "Ge", "Ge", "Ge", "Si", "Si", "Si", "Ge", "Si", "Ge", "Si", "Ge", "Si", "Ge", "H", "H", "H", "H", "H", "H", "H", "H", "O", "O", "O", "O"], "positions": [[8.3, 5.533, 2.959], [0.0, 8.3, 2.959], [8.3, 0.0, 2.959], [0.0, 2.767, 2.959], [2.767, 5.533, 2.959], [5.533, 8.3, 2.959], [2.767, 0.0, 2.959], [5.533, 2.767, 2.959], [9.683, 4.15, 4.343], [1.383, 6.917, 4.343], [9.683, 9.683, 4.343], [1.383, 1.383, 4.343], [4.15, 4.15, 4.343], [6.917, 6.917, 4.343], [4.15, 9.683, 4.343], [6.917, 1.383, 4.343], [7.483, 4.721, 2.046], [9.133, 6.326, 2.044], [0.831, 9.102, 2.049], [10.237, 7.505, 2.044], [7.467, 10.225, 2.018], [9.121, 0.841, 2.006], [10.257, 1.954, 2.036], [0.807, 3.582, 2.037], [3.584, 6.371, 2.0], [1.93, 4.685, 2.029], [6.342, 9.119, 2.042], [4.724, 7.488, 2.036], [1.928, 10.234, 2.017], [3.598, 0.842, 2.015], [6.372, 3.599, 2.017], [4.704, 1.916, 2.021], [0.045, 5.521, 5.703], [2.772, 8.247, 5.734], [11.088, 0.045, 5.782], [2.714, 2.801, 5.695], [5.522, 5.532, 5.712], [8.256, 8.314, 5.677], [5.529, 11.059, 5.722], [8.364, 2.729, 5.805], [1.345, 4.137, 7.147], [4.155, 6.899, 7.249], [1.418, 9.655, 7.044], [4.082, 1.359, 7.042], [6.922, 4.156, 7.027], [9.665, 6.926, 6.985], [6.899, 9.676, 7.153], [9.777, 1.41, 7.291], [2.701, 5.474, 8.653], [5.54, 8.314, 8.641], [2.838, 10.886, 8.403], [5.558, 2.762, 8.359], [8.151, 5.65, 8.287], [11.075, 8.323, 8.394], [8.352, 11.059, 8.607], [-0.115, 2.995, 8.659], [4.294, 4.102, 9.927], [6.911, 6.85, 9.833], [4.169, 9.728, 9.919], [6.901, 1.456, 9.916], [9.453, 4.422, 9.775], [1.276, 6.98, 9.988], [9.643, 9.502, 9.871], [1.655, 1.54, 10.725], [6.044, 5.123, 11.113], [8.675, 7.752, 11.116], [5.175, 0.414, 11.154], [7.755, 3.383, 11.162], [10.446, 6.086, 11.147], [2.461, 8.694, 11.283], [0.721, 10.217, 12.049], [3.703, 2.32, 11.445], [8.248, 8.237, 12.517], [5.615, -0.072, 12.493], [8.249, 3.059, 12.587], [10.74, 5.596, 12.522], [3.118, 8.036, 12.52], [0.284, 9.84, 13.41], [3.638, 2.776, 12.913], [5.651, 5.55, 12.485], [-0.544, 10.248, 11.032], [1.786, 0.532, 9.454], [1.153, 11.796, 12.054], [0.604, 2.613, 10.118]], "held_atoms": [0, 1, 2, 3, 4, 5, 6, 7, 8, 9, 10, 11, 12, 13, 14, 15, 16, 17, 18, 19, 20, 21, 22, 23, 24, 25, 26, 27, 28, 29, 30, 31], "kicked_atoms": [82], "direction_of_the_kick": [0, 0, 1], "moves_of_over_0.2_Å_by_the_end_of_the_trial_at_12.35_eV": {"Si 55": [0.03, -0.15, 0.21], "Si 62": [0.16, 0.2, 0.3], "Ge 69": [-0.02, 0.15, 0.22], "Si 70": [0.29, 0.6, 0.11], "H 76": [-0.11, 0.27, 0.32], "H 77": [0.65, 0.74, 0.16], "O 80": [-0.13, 0.26, 0.6], "O 81": [0.03, -0.13, 0.17], "O 82": [-0.74, -2.5, 4.42], "O 83": [-0.23, -0.36, 0.27]}}, "run_times": ["r²SCAN relaxation in VASP (84 atoms): 670 s on 32 vCPUs (AMD EPYC).", "single point in VASP (r²SCAN), 5 runs (83 to 84 atoms): 97 to 365 s each on 32 vCPUs (AMD EPYC, Intel Xeon).", "single points of a free atom or molecule in VASP, in several spin states (r²SCAN) (1 atoms): 37 s on 16 vCPUs (AMD EPYC).", "a leg of a r²SCAN trajectory in VASP, 9 runs (84 atoms): 1,406 to 6,648 s each on 32 vCPUs (AMD EPYC, Intel Xeon).", "single points in VASP (r²SCAN, r²SCAN+rVV10, PBEsol, RPBE), 2 runs (83 to 84 atoms): 251 to 255 s each on 32 vCPUs (AMD EPYC, Intel Xeon).", "single points of a free atom or molecule in VASP, in several spin states (r²SCAN, r²SCAN+rVV10, PBEsol, RPBE) (1 atoms): 45 s on 16 vCPUs (AMD EPYC).", "r²SCAN single point in VASP, with Bader's charges by critic2 (84 atoms): 148 s on 32 vCPUs (AMD EPYC).", "single points in VASP (r²SCAN, HSE06), 2 runs (83 to 84 atoms): 752 to 1,389 s each on 32 vCPUs (Intel Xeon).", "single points of a free atom or molecule in VASP, in several spin states (r²SCAN, HSE06) (1 atoms): 55 s on 16 vCPUs (AMD EPYC)."]}